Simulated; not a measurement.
{"formula": "Sm3MnAlS7", "space_group": "P6_3", "property": "electric field gradients and quadrupole couplings", "method": {"name": "r²SCAN", "program": "our DFT code", "known_error": "In our tests on 74 crystals, none a known magnet or with a U, 83 quadrupole couplings lay typically 10% from the measured ones, but small ones can be far off, and in four salts with nearly degenerate d orbitals Fe's Mössbauer splittings were mostly 1.6 to 3 times too large."}, "notes": ["The gradients are for atoms at rest. Vzz is the tensor's principal value of largest size. A coupling is the size of eQVzz/h, for the isotope's tabulated quadrupole moment Q (Stone, IAEA, INDC(NDS)-0833, 2021). A site's number counts its element's sites in the structure's order.", "The gradients are those of the magnetic state, whose order, uneven filling of the orbitals or slight distortion can give a site a gradient or an asymmetry that the structure's symmetry forbids. Where it makes a site's atoms differ, the largest is given. An NQR line leaves out the hyperfine field of that order, which would split it.", "Any hyperfine field from the 4f moments of Sm is left out.", "The remaining notes are on the crystal's structure and ground state.", "Sm is calculated as trivalent, with its 4f electrons held in the core, so their moment and levels are left out. Its PAW file is pslibrary's, regenerated with an added f projector that was set by agreement with VASP.", "Sm's empty 4f level may really lie below the conduction band, and narrow the gap.", "r²SCAN can choose the wrong magnetic order, or give one to a crystal that really has none."], "caution": "The crystal's structure or ground state is in some doubt; see the notes after the results.", "structure": {"cell": {"a": 9.856, "c": 6.156}, "sites": [["Sm", "6c", 0.15, 0.3784, 0], ["Mn", "2a", 0, 0, 0.3104], ["Al", "2b", "1/3", "2/3", 0.4221], ["S", "2b", "1/3", "2/3", 0.784], ["S", "6c", 0.0954, 0.5745, 0.2715], ["S", "6c", 0.0991, 0.2397, 0.5751]], "relaxed_in": "r²SCAN", "starting_structure": "a calculated one from the Materials Project"}, "values": {"sites": {"Sm": {"Vzz_1e21_V_per_m2": null}, "Mn": {"Vzz_1e21_V_per_m2": -0.29, "asymmetry": 0.0, "isotope": "55Mn", "quadrupole_coupling_size_MHz": 2.35, "highest_NQR_line_MHz": 0.704}, "Al": {"Vzz_1e21_V_per_m2": -0.28, "asymmetry": 0.0, "Vzz_axis": "along c (towards a neighbouring S)", "isotope": "27Al", "quadrupole_coupling_size_MHz": 0.977, "highest_NQR_line_MHz": 0.293}, "S1": {"Vzz_1e21_V_per_m2": 4.16, "asymmetry": 0.0, "isotope": "33S", "quadrupole_coupling_size_MHz": 6.98, "highest_NQR_line_MHz": 3.49}, "S2": {"Vzz_1e21_V_per_m2": 2.84, "asymmetry": 0.13, "isotope": "33S", "quadrupole_coupling_size_MHz": 4.77, "highest_NQR_line_MHz": 2.39}, "S3": {"Vzz_1e21_V_per_m2": 1.84, "asymmetry": 0.71, "isotope": "33S", "quadrupole_coupling_size_MHz": 3.08, "highest_NQR_line_MHz": 1.67}}}, "ground_state": {"method": "r²SCAN", "program": "our DFT code", "energy_above_hull_meV_per_atom": 0, "magnetic_order_without_4f_moments": "antiferromagnetic"}, "notes_on_the_results": {"notes": ["In 10²¹ V/m², Vzz comes out as −10.4 (asymmetry 0.53) at Sm. That isn't given as a value, since the 4f electrons are frozen as a round shell, which leaves out their own gradient.", "By Löwdin's projections, Al's p orbital along the axis of Vzz holds 0.57 electrons, and the two across it 0.54 each on average. These counts move charge from anions to cations, so they compare only between sites with like neighbours, and to about 0.03 electron. In our tests an imbalance of under 0.2 electron followed the gradient poorly.", "The remaining notes are on the crystal's structure and ground state.", "Without a U, the gap in r²SCAN of a compound with moments on an open d shell can be several times too narrow."]}, "run_times": {"this_property": ["Our DFT code, r²SCAN single point with electric field gradients (24 atoms, 96 k-points, spin-polarised): 37 s on 16 vCPUs (AMD EPYC).", "Our DFT code, r²SCAN single point (24 atoms, 96 k-points, spin-polarised): 46 s on 16 vCPUs (AMD EPYC).", "Together these used 22 vCPU-minutes."]}}